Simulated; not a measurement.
{"material": "amorphous SiO₂/largely crystalline HfO₂ with an oxide layer of 75% Y and 25% Ti", "family": "dipole layers between amorphous silica and largely crystalline hafnia", "design": {"dopant": "Ti", "codopant": "Y", "share": 75}, "added_cations_1e14_per_cm2": {"Ti": 1.81, "Y": 5.44}, "method": "Learned potentials made this structure. NEP89 quenched the two films, and PET-MAD relaxed them, and then, with every mass set to 25 u, melted the middle of the stack at 5000 K, held it at 3200 K for 4.5 ps, cooled it to 1400 K in 9 ps and then to 100 K, and relaxed it. r²SCAN at 500 eV (PAW, Γ point, dipole correction) then relaxed it for up to 12 steps, towards 0.12 eV/Å. Atoms tagged 0 stayed where the potentials put them, and those tagged 2 moved as one body. The undoped stacks' and crystalline oxides' values were calculated beforehand in the DFT code, with the same PAW files. A threshold shift is the vacuum step of a blank, which is the same stack with a layer of HfO₂, less this stack's.", "check_against_measurements": "This method missed its check: for six elements, differences between mean shifts were 0.32 V off, where 0.25 was allowed and predicting no change gives 0.44. That supports a large change's direction, and not its size. The other quantities are unchecked. Measured with Ti alone, in other stacks: about +0.25 V for 1 nm of its oxide (Maeng et al., Applied Physics Letters 96, 082905, 2010). Measured with Y alone, in other stacks: −0.14 V for 0.1 nm of its oxide, and −0.22 V for 0.7 nm (Zheng et al., IEEE Transactions on Electron Devices, 2022).", "limits": "There is no silicon channel, gate metal or fixed charge, and the layer was put at the interface by hand. The potentials have no explicit long-range electrostatics. PET-MAD's energies favour large dipoles more than r²SCAN's do, so it probably exaggerates differences between layers. The slab's free faces can set its gap. The melt's height is fixed by an assumed volume for each oxide, which the added thickness mostly repeats.", "note": "This is one small glass. Its step scatters from glass to glass by 0.6 to 1.2 V, depending on the layer, so only the mean of many is a prediction. A state's shares are as the DFT code divides it among the atoms, and another division would give other shares.", "zero_of_the_shifts": "The blank only adds HfO₂ to HfO₂, which should shift nothing, yet its vacuum step lies 0.26 ± 0.05 V from that of the stack with no layer, for an unknown cause. So the zero of these shifts is unsure by about that much, and those from the blank were mostly more negative than the measured ones. This layer's mean shift is negative from the blank and positive from the stack with no layer, so the calculation doesn't show which way it moves a threshold.", "threshold_shift_of_all_cells_V": {"mean": -0.217, "standard_error": 0.07, "cells": 128, "mean_from_the_stack_with_no_layer": 0.047}, "r2SCAN": {"vacuum_step_hafnia_less_silica_eV": -1.575, "slab_gap_eV": 3.155, "highest_filled_state_shares": {"Si": 0.04, "O": 0.95, "Hf": 0.01, "Y": 0.01, "Ti": 0.0}, "lowest_empty_state_shares": {"Si": 0.01, "O": 0.23, "Hf": 0.02, "Y": 0.06, "Ti": 0.68}, "threshold_shift_V": -0.507, "largest_force_left_eV_per_angstrom": 0.079, "dopants": {"Ti": {"effective_coordination_number": 4.04, "oxygen_bond_angstrom": 1.854, "share_of_its_oxygens_on_Si": 0.44, "share_of_its_oxygens_on_Hf": 0.33}, "Y": {"effective_coordination_number": 5.21, "oxygen_bond_angstrom": 2.267, "share_of_its_oxygens_on_Si": 0.56, "share_of_its_oxygens_on_Hf": 0.41}}, "Si_O_Si_bridges": 41, "oxygens_on_one_Si": 14, "O_O_bonds": 0}, "structure_from_the_learned_potentials": {"cell_angstrom": [10.5, 10.5, 29.0], "elements": "Si Si Si O O Si O Si O O O O O Si O Si O Si O O O Si O O Si O O O O O Si Si Si O Si Si O Si O O O O Si O Si O O O O O Si Si O O O Si Si O O O Si O O Si O O O O O O O O Hf O O O Hf O O O O O O O O O O O Hf Hf O O O O Hf O Hf Hf Hf Hf Hf O O O O Hf O Hf O Hf Hf O O O O Hf O O Hf O Hf Hf Hf O O Hf Hf O Hf Hf O O O O Hf O O O O O O O O O O Y O Ti Ti O Y Y O O O O O Y O Y O Y O O O", "tags": "100000100111101010100010000011111100110000011010001111111110111101101000122212212212222111111221112121211212122211211122211221112212212111221221111111111111111111111", "positions_angstrom": [[4.429, 5.244, 11.465], [4.351, 6.326, 8.802], [2.448, 8.462, 7.953], [2.838, 4.144, 6.113], [7.627, 9.33, 5.255], [5.653, 1.527, 7.702], [5.232, 0.654, 8.972], [7.677, 0.293, 5.949], [6.146, 0.677, 6.383], [3.074, 2.273, 12.328], [7.364, 5.208, 14.026], [3.901, 6.288, 10.341], [3.754, 10.146, 11.0], [7.079, 5.138, 6.055], [1.632, 7.929, 11.732], [1.261, 4.443, 6.362], [1.884, 3.864, 10.495], [0.442, 7.311, 6.303], [5.887, 9.415, 12.859], [1.574, 8.473, 6.569], [0.241, 3.421, 5.561], [9.214, 2.897, 5.878], [5.808, 7.107, 14.214], [8.537, 1.519, 5.219], [8.112, 7.9, 5.885], [5.745, 7.101, 8.643], [7.882, 7.853, 7.506], [10.353, 6.924, 7.754], [9.837, 3.594, 10.248], [0.922, 7.475, 14.165], [9.886, 6.942, 9.33], [1.786, 8.605, 14.834], [6.732, 6.423, 13.073], [0.4, 5.882, 10.077], [7.291, 6.694, 8.495], [4.309, 4.074, 6.791], [8.236, 10.052, 11.596], [9.461, 0.463, 11.069], [3.362, 9.729, 8.301], [4.557, 2.524, 7.104], [8.149, 4.062, 5.494], [8.451, 0.153, 7.367], [8.473, 1.536, 8.236], [9.855, 8.235, 10.274], [3.775, 0.233, 9.53], [7.405, 5.312, 7.647], [1.474, 8.545, 9.208], [3.285, 7.091, 7.867], [7.002, 2.208, 8.305], [9.685, 7.836, 5.451], [7.5, 9.162, 12.756], [9.376, 3.318, 11.802], [8.356, 6.433, 9.647], [4.465, 3.755, 10.801], [9.074, 1.103, 9.661], [7.305, 3.572, 13.663], [0.854, 8.774, 10.679], [3.316, 9.031, 14.176], [10.159, 4.273, 12.861], [4.376, 4.826, 8.226], [3.11, 2.823, 10.806], [5.924, 5.688, 11.893], [2.992, 1.697, 9.642], [0.645, 4.344, 9.579], [0.984, 4.418, 7.982], [0.45, 10.308, 11.102], [8.182, 9.548, 14.148], [9.368, 2.627, 7.476], [9.663, 1.707, 12.16], [7.318, 6.586, 5.321], [1.026, 5.926, 5.725], [5.529, 4.662, 5.866], [1.191, 9.839, 19.641], [3.892, 6.4, 21.959], [6.379, 1.154, 23.718], [3.892, 9.9, 21.961], [6.581, 2.926, 19.615], [6.421, 6.401, 21.761], [1.174, 6.396, 21.782], [5.129, 4.642, 20.023], [6.378, 4.652, 23.715], [3.579, 1.147, 23.779], [8.456, 9.658, 18.836], [8.818, 8.148, 23.781], [1.133, 4.647, 23.738], [6.379, 8.157, 23.711], [9.148, 2.894, 21.967], [5.85, 0.251, 17.922], [6.741, 10.021, 19.608], [3.493, 7.997, 17.684], [2.62, 8.34, 19.478], [10.318, 5.208, 19.677], [10.251, 2.867, 18.42], [6.42, 9.907, 21.757], [2.43, 6.398, 23.362], [5.804, 8.177, 19.968], [9.011, 4.552, 18.209], [1.865, 0.975, 16.307], [10.266, 1.145, 22.262], [9.17, 1.01, 18.338], [7.671, 9.899, 23.346], [0.155, 8.103, 20.11], [1.175, 9.899, 21.781], [10.485, 1.034, 20.192], [2.55, 2.497, 17.794], [2.43, 2.896, 23.361], [9.703, 4.793, 16.309], [10.263, 4.645, 22.264], [7.705, 4.595, 19.899], [7.671, 6.398, 23.348], [2.43, 9.898, 23.362], [9.148, 9.896, 21.965], [1.516, 4.552, 14.607], [5.102, 2.862, 18.096], [6.423, 2.897, 21.759], [1.351, 2.636, 19.589], [5.249, 1.178, 20.197], [2.427, 6.189, 18.007], [7.671, 2.895, 23.348], [3.578, 8.148, 23.778], [5.01, 4.65, 22.242], [3.774, 4.574, 18.222], [6.424, 6.246, 19.576], [1.176, 2.892, 21.779], [3.894, 2.899, 21.963], [1.361, 6.435, 19.703], [4.075, 1.132, 18.55], [5.138, 8.148, 16.407], [5.009, 8.152, 22.24], [5.011, 1.15, 22.242], [1.031, 10.085, 14.958], [1.134, 8.149, 23.739], [8.817, 4.645, 23.779], [7.554, 6.107, 17.852], [10.264, 8.148, 22.264], [7.79, 1.354, 19.856], [2.538, 0.957, 19.893], [0.409, 2.192, 15.517], [1.135, 1.149, 23.739], [8.821, 1.144, 23.78], [3.184, 10.214, 17.439], [9.148, 6.397, 21.969], [3.577, 4.649, 23.777], [7.696, 2.995, 17.811], [5.444, 0.124, 15.032], [6.524, 1.68, 16.224], [4.365, 4.681, 16.202], [10.388, 3.879, 14.942], [5.143, 8.919, 14.727], [3.212, 1.602, 15.018], [3.99, 0.396, 12.985], [6.056, 6.102, 16.203], [0.545, 0.164, 17.862], [7.768, 3.466, 12.086], [5.867, 3.009, 14.146], [2.165, 8.105, 16.31], [4.915, 6.324, 18.18], [9.486, 0.654, 14.586], [8.458, 0.771, 16.464], [3.533, 3.671, 14.383], [2.372, 4.396, 19.758], [1.294, 6.03, 12.683], [7.724, 7.539, 12.478], [8.434, 2.798, 14.554], [3.433, 5.27, 12.734]]}, "structure_after_r2SCAN": {"cell_angstrom": [10.5, 10.5, 29.0], "elements": "Si Si Si O O Si O Si O O O O O Si O Si O Si O O O Si O O Si O O O O O Si Si Si O Si Si O Si O O O O Si O Si O O O O O Si Si O O O Si Si O O O Si O O Si O O O O O O O O Hf O O O Hf O O O O O O O O O O O Hf Hf O O O O Hf O Hf Hf Hf Hf Hf O O O O Hf O Hf O Hf Hf O O O O Hf O O Hf O Hf Hf Hf O O Hf Hf O Hf Hf O O O O Hf O O O O O O O O O O Y O Ti Ti O Y Y O O O O O Y O Y O Y O O O", "tags": "100000100111101010100010000011111100110000011010001111111110111101101000122212212212222111111221112121211212122211211122211221112212212111221221111111111111111111111", "positions_angstrom": [[4.503, 5.205, 11.43], [4.351, 6.326, 8.802], [2.448, 8.462, 7.953], [2.838, 4.144, 6.113], [7.627, 9.33, 5.255], [5.653, 1.527, 7.702], [5.243, 0.645, 8.968], [7.677, 0.293, 5.949], [6.146, 0.677, 6.383], [3.138, 2.257, 12.309], [7.454, 5.14, 13.949], [3.922, 6.265, 10.347], [3.794, 10.138, 10.995], [7.079, 5.138, 6.055], [1.682, 7.893, 11.714], [1.261, 4.443, 6.362], [1.938, 3.874, 10.492], [0.442, 7.311, 6.303], [5.972, 9.342, 12.79], [1.574, 8.473, 6.569], [0.241, 3.421, 5.561], [9.214, 2.897, 5.878], [5.887, 7.031, 14.13], [8.537, 1.519, 5.219], [8.112, 7.9, 5.885], [5.745, 7.101, 8.643], [7.882, 7.853, 7.506], [10.353, 6.924, 7.754], [9.9, 3.542, 10.224], [1.028, 7.408, 14.146], [9.894, 6.914, 9.329], [1.913, 8.538, 14.792], [6.824, 6.358, 12.995], [0.414, 5.857, 10.076], [7.291, 6.694, 8.495], [4.309, 4.074, 6.791], [8.265, 10.013, 11.503], [9.502, 0.428, 11.027], [3.362, 9.729, 8.301], [4.557, 2.524, 7.104], [8.149, 4.062, 5.494], [8.451, 0.153, 7.367], [8.473, 1.536, 8.236], [9.882, 8.194, 10.291], [3.789, 0.222, 9.527], [7.405, 5.312, 7.647], [1.476, 8.528, 9.201], [3.285, 7.091, 7.867], [7.002, 2.208, 8.305], [9.685, 7.836, 5.451], [7.581, 9.104, 12.678], [9.446, 3.26, 11.769], [8.362, 6.421, 9.64], [4.518, 3.722, 10.754], [9.116, 1.101, 9.638], [7.385, 3.5, 13.606], [0.881, 8.734, 10.676], [3.416, 8.971, 14.102], [10.234, 4.209, 12.824], [4.376, 4.826, 8.226], [3.152, 2.808, 10.79], [6.016, 5.641, 11.804], [3.0, 1.683, 9.631], [0.685, 4.328, 9.576], [0.984, 4.418, 7.982], [0.485, 10.27, 11.086], [8.292, 9.52, 14.044], [9.368, 2.627, 7.476], [9.727, 1.654, 12.132], [7.318, 6.586, 5.321], [1.026, 5.926, 5.725], [5.529, 4.662, 5.866], [1.366, 9.78, 19.563], [4.077, 6.326, 21.881], [6.564, 1.079, 23.64], [4.077, 9.825, 21.883], [6.764, 2.841, 19.541], [6.606, 6.326, 21.683], [1.359, 6.322, 21.704], [5.312, 4.561, 19.938], [6.563, 4.577, 23.637], [3.764, 1.072, 23.701], [8.639, 9.601, 18.753], [9.004, 8.073, 23.703], [1.318, 4.572, 23.66], [6.564, 8.082, 23.633], [9.333, 2.819, 21.889], [6.044, 0.175, 17.846], [6.93, 9.948, 19.53], [3.668, 7.922, 17.609], [2.795, 8.287, 19.397], [10.479, 5.208, 19.529], [10.441, 2.819, 18.366], [6.606, 9.833, 21.679], [2.616, 6.323, 23.284], [5.991, 8.102, 19.877], [9.176, 4.47, 18.129], [2.009, 0.923, 16.257], [10.451, 1.07, 22.184], [9.324, 0.971, 18.264], [7.857, 9.824, 23.268], [0.331, 8.047, 20.04], [1.36, 9.824, 21.703], [10.664, 0.969, 20.117], [2.73, 2.432, 17.729], [2.615, 2.821, 23.283], [9.806, 4.728, 16.215], [10.448, 4.57, 22.186], [7.888, 4.509, 19.824], [7.856, 6.323, 23.27], [2.615, 9.823, 23.284], [9.333, 9.822, 21.887], [1.615, 4.511, 14.543], [5.292, 2.788, 18.0], [6.608, 2.822, 21.681], [1.538, 2.555, 19.52], [5.428, 1.104, 20.113], [2.614, 6.12, 17.937], [7.856, 2.82, 23.27], [3.764, 8.073, 23.7], [5.195, 4.575, 22.164], [3.945, 4.503, 18.163], [6.602, 6.168, 19.488], [1.361, 2.817, 21.701], [4.079, 2.824, 21.885], [1.536, 6.388, 19.624], [4.261, 1.061, 18.464], [5.284, 8.075, 16.321], [5.194, 8.077, 22.162], [5.196, 1.075, 22.164], [1.168, 10.02, 14.927], [1.32, 8.074, 23.661], [9.002, 4.57, 23.701], [7.702, 5.998, 17.763], [10.449, 8.073, 22.186], [7.975, 1.276, 19.819], [2.726, 0.885, 19.816], [0.54, 2.129, 15.446], [1.32, 1.075, 23.661], [9.006, 1.07, 23.702], [3.354, 10.155, 17.359], [9.334, 6.322, 21.891], [3.763, 4.574, 23.699], [7.906, 2.85, 17.761], [5.558, 0.052, 14.96], [6.699, 1.586, 16.134], [4.503, 4.633, 16.14], [10.506, 3.806, 14.867], [5.238, 8.847, 14.646], [3.343, 1.557, 14.963], [4.112, 0.393, 12.969], [6.204, 6.034, 16.122], [0.712, 0.128, 17.8], [7.839, 3.4, 12.031], [5.942, 2.94, 14.064], [2.317, 8.037, 16.262], [5.094, 6.258, 18.106], [9.642, 0.566, 14.516], [8.632, 0.677, 16.385], [3.64, 3.632, 14.353], [2.537, 4.327, 19.686], [1.389, 5.984, 12.645], [7.827, 7.479, 12.427], [8.501, 2.721, 14.51], [3.537, 5.231, 12.717]]}, "run_times": ["melt and quench of 2 cells with the learned potential PET-MAD, 64 runs (165 atoms): 2,120 to 9,281 s each on 4 vCPUs (AMD EPYC, Intel Xeon).", "r²SCAN relaxation, 128 runs (165 atoms): 113 to 1,138 s each on 16 vCPUs (AMD EPYC, Intel Xeon).", "HSE06 single point, 4 runs (165 atoms): 720 to 931 s each on 16 vCPUs (Intel Xeon)."]}